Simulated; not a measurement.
{"formula": "La3AgSiS7", "space_group": "P6_3", "property": "second-order optical susceptibility", "method": {"name": "r²SCAN perturbation theory to third order, for the electrons at low frequency with the ions held", "program": "The DFT code, with our own scripts for the figures over directions", "known_error": "In our tests on 17 crystals with gaps over 1.5 eV in r²SCAN, a main entry was typically 15% from the one measured with infrared light and at worst 3 times it, in NaNO₂, and small entries were far rougher."}, "notes": ["The response has local fields but no excitons, and keeps r²SCAN's own gap, which is about 2.3 eV on its k-mesh, though a mesh can miss the band edges.", "d is half of χ⁽²⁾, in Voigt's notation with x along a and z along c. Symmetry, and Kleinman's at low frequency, gives the entries that aren't listed, and all change sign in the inverted crystal.", "A powder's d is Kurtz and Perry's root mean square over orientations, which ignores phase matching. The largest d is a size, without its sign.", "Miller's ratio is the powder's d over the cube of the mean linear susceptibility.", "The remaining notes are on the crystal's structure and ground state.", "r²SCAN puts Cu's and Ag's filled d levels too high, so such a compound's gap is typically 0.6 to 1.1 eV too narrow, and can close."], "values": {"powder_d_pm_per_V": 2.45, "largest_d_with_pump_and_harmonic_polarised_alike_pm_per_V": 2.9, "light_polarised_for_that_d": "at θ = 52° from z, at any φ", "d_pm_per_V": {"d31": 2.38, "d33": 0.76}, "refractive_indices_for_light_polarised": {"across c": 2.551, "along c": 2.539}, "miller_ratio_pm_per_V": 0.015}, "structure": {"cell": {"a": 10.497, "c": 5.817}, "sites": [["Ag", "2a", 0, 0, 0], ["La", "6c", 0.121, 0.3596, 0.0363], ["Si", "2b", "1/3", "2/3", 0.6251], ["S", "2b", "1/3", "2/3", 0.2638], ["S", "6c", 0.0868, 0.2637, 0.5243], ["S", "6c", 0.1194, 0.5935, 0.7659]], "relaxed_in": "r²SCAN", "starting_structure": "a measured one from the Crystallography Open Database"}, "ground_state": {"method": "r²SCAN", "program": "dft", "energy_above_hull_meV_per_atom": 0, "magnetic_order": "none"}, "run_times": {"this_property": ["r²SCAN DFPT Raman tensors and χ⁽²⁾ with their ground state (24 atoms, 36 k-points, further k-points of its own for the field's response): 4.3 min on 16 vCPUs (AMD EPYC)."]}}